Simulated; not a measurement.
{"formula": "BP", "space_group": "P6_3mc", "property": "point defect", "of": {"defect": "interstitial P"}, "method": {"name": "DD-RSH-CAM supercell at one k-point, with the atoms held where r²SCAN left them after a search in PBEsol, and corrected for its size", "program": "VASP 6.6.1, with our DFT code for the band gap and the permittivities, our DFT code for the step to the valence-band top, and pydefect 0.10.1 for the correction", "known_error": "This sort of defect wasn't checked systematically, but donors' levels deeper than 0.1 eV were 0.4 eV from measured ones on average, and anion vacancies' 0.2 eV. Any check of this hybrid's levels against measurement, here or in the notes, used r²SCAN's step from the supercell's highest filled level to the valence-band top. None was repeated with the hybrid's own step, which is used here. That step is calculated in our DFT code, and is taken to be the same in VASP."}, "notes": ["Charges from +1 to −3 were calculated, in a supercell of 72 atoms whose images lie 9.6 Å apart. There, at one mean-value k-point, away from Γ, VASP relaxed 19 defect structures with PBEsol, and then, with r²SCAN, the best at each charge that the defect held. A relaxation stops, often at its first step in the second functional, once it is predicted to gain under 4 meV more in the first or 8 meV in the second, and that gain is counted. One that runs out of steps may have up to 50 meV left. The size correction (after Kumagai and Oba) uses a static permittivity of 8.6 to 9.1 by axis.", "Each charge's spin was chosen in PBEsol, at a k-point that splits degenerate levels, so a higher one may be the true one. Only the nearest neighbours are listed, so longer bonds may be left out.", "The remaining notes are on the crystal's structure and ground state.", "A real form can lie above another if it is made at high pressure or temperature. DFT can also misrank two forms, as r²SCAN puts rutile above anatase, and hcp Co above bcc.", "The gap in r²SCAN is typically 20 to 30% too narrow, by our tests."], "caution": "Some of these results are doubtful; see the notes after them.", "structure": {"cell": {"a": 3.191, "c": 5.295}, "sites": [["B", "2b", "1/3", "2/3", 0], ["P", "2b", "1/3", "2/3", 0.3742]], "relaxed_in": "r²SCAN", "starting_structure": "a calculated one from the Materials Project"}, "values": {"host_band_gap_eV": 1.75, "stable_charges": [1, 0, -1], "transition_levels": [{"charges": "+1/0", "above_valence_band_eV": 0.77, "below_conduction_band_eV": 0.97}, {"charges": "0/-1", "above_valence_band_eV": 0.81, "below_conduction_band_eV": 0.94}]}, "ground_state": {"method": "r²SCAN", "program": "our DFT code", "energy_above_hull_meV_per_atom": 14, "magnetic_order": "none"}, "notes_on_the_results": {"notes": ["VASP then ran DD-RSH-CAM on four of the defect's structures and on the perfect cell, with the atoms held. Those are the states that were stable in r²SCAN or might become so, and the hybrid hasn't tested any other charge. The valence-band top is the perfect cell's highest level, moved by DD-RSH-CAM's own step from its k-point to the true top, and the gap of 1.7 eV is DD-RSH-CAM's by our DFT code. The step from the perfect cell's highest filled level to the valence-band top is 0.57 eV, by two DD-RSH-CAM runs in our DFT code on r²SCAN's structures: the perfect supercell at its one k-point, and the crystal's own cell on a k-mesh. Having only one k-point shifts that level, usually downwards through the exact exchange, and counting the step from it cancels that error. DD-RSH-CAM's share of exact exchange falls from 100% at short range to 12% at long range, which is the inverse of the crystal's electronic permittivity, and is half way between at 0.3 Å.", "As the Fermi level rises through the gap, the defect's charge goes from +1 to 0, then −1. (+1/0) lies 0.77 eV above the valence-band top and 0.97 eV below the conduction-band bottom. (0/−1) lies 0.81 eV above the valence-band top and 0.94 eV below the conduction-band bottom.", "Counting from the valence-band top, the study from r²SCAN's energies, in HSE06's gap of 1.7 eV, has (+1/0) at 0.75 eV; (0/−1) at 0.85 eV. That puts (+1/0) 0.96 eV and (0/−1) 0.86 eV below HSE06's conduction-band bottom.", "At a charge of −1, it has 2 B at 1.86 to 1.92 Å and 1 P at 1.97 Å, and one P atom has moved 1.1 Å away from it. At a charge of 0, with one unpaired electron and 46% of the atoms' spin on two P, it has 2 B at 1.84 to 1.99 Å and 1 P at 2.00 Å, and one P atom has moved 1.1 Å away from it. At a charge of +1, it has 3 B at 1.85 to 2.09 Å and 1 P at 2.03 Å, and one P atom has moved 1.2 Å away from it.", "The charge 0 is stable by only 0.02 eV, which is within this method's error, so it may not be stable at all.", "The remaining notes are on the crystal's structure and ground state.", "The crystal lies 14 meV per atom above another structure of this formula, a measured one (COD 9008835) in space group F-43m."]}, "run_times": {"this_property": ["Our DFT code, r²SCAN DFPT permittivity and Born charges with their ground state (4 atoms, 405 k-points, further k-points of its own for the field's response): 6 s on 4 vCPUs (AMD EPYC 9R45).", "Our DFT code, RPA@r²SCAN dielectric matrix at one q-point with its ground state (4 atoms, 18 k-points, 419 empty bands, 150 eV screening cutoff): 3 s on 4 vCPUs (AMD EPYC).", "Our DFT code, DD-RSH-CAM single point (4 atoms, 405 k-points): 9 s on 16 vCPUs (AMD EPYC 7R43).", "Our DFT code, DD-RSH-CAM's screened stand-in single point with band energies (4 atoms, 405 k-points, bands at 1 k-point): 6 s on 16 vCPUs (AMD EPYC).", "Our DFT code, r²SCAN single point (4 atoms, 245 k-points): 3 s on 4 vCPUs (Intel Xeon 6975P-C).", "Our DFT code, HSE06 single point with band energies (4 atoms, 405 k-points, bands at 1 k-point): 20 s on 16 vCPUs (Intel Xeon).", "Our DFT code, r²SCAN single point with band energies (4 atoms, 486 k-points, bands at 4 k-points): 3 s on 4 vCPUs (Intel Xeon 6975P-C).", "Our DFT code, r²SCAN DFPT Γ-point phonons, permittivity and Born charges with their ground state (4 atoms, 405 k-points, further k-points of its own for the field's response): 23 s on 4 vCPUs (Intel Xeon).", "pydefect, finite-size charge corrections, 29 runs: 1 to 3 s each on 4 vCPUs, summing to 62 s.", "Our DFT code, DD-RSH-CAM single point of the perfect supercell for the step to the valence-band top (72 atoms, 1 k-point): 20 s on 16 vCPUs (Intel Xeon).", "Our DFT code, DD-RSH-CAM single point with band edges for the step to the valence-band top (4 atoms, 405 k-points): 17 s on 16 vCPUs (Intel Xeon).", "Its runs, timed or not, include those on the perfect crystal, and the semilocal search for the defect's structures."]}}